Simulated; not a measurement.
{"formula": "MnSe2", "space_group": "R-3m", "property": "magnetic ground state among collinear orders", "method": {"name": "r²SCAN+rVV10", "program": "dft", "known_error": "On metals of V to Ni other than oxides and halides in our tests, it told rightly whether a magnet has a net moment or is an antiferromagnet in 82 of 96, made strong magnets' net moments 14% too large on average, and gave moments to 13 of 22 that have no magnetic order. Its competing phases and elements may have used any of our builds. Put on one zero, their energies agreed within 0.13 meV per atom in nine of ten, but about one magnetic run in fifty ended in another state."}, "notes": ["The moments are spins alone, and a site's is that within a sphere whose radius is about 0.4 of its atom's shortest bond.", "The polarisation is averaged over about 0.1 eV.", "Moments that are too large can reverse the polarisation's sign, as they do in iron.", "In our tests, without rVV10, r²SCAN made most magnetic metals' net moments too large, a few by over half. A weak moment can be several times too large, and even a large one may not be real.", "Without a U, r²SCAN+rVV10 can turn an insulating sulfide or selenide with moments into a metal, as r²SCAN did GaV₄S₈ in our tests, though most such metals had no gap in HSE06 either.", "r²SCAN's large moments on Mn made several metals' volumes over 5% too large in our tests."], "caution": "Some of these results are doubtful; see the notes after them.", "structure": {"cell": {"a": 3.541, "c": 17.81}, "sites": [["Mn", "3a", 0, 0, 0], ["Se", "6c", 0, 0, 0.2545]], "relaxed_in": "r²SCAN+rVV10", "starting_structure": "a calculated one from the Alexandria database"}, "values": {"magnetic_order": "ferromagnetic", "kind_of_order_is_decided_in_this_method": true, "net_moment_μB_per_formula_unit": 3.0, "magnetisation_T": 0.54, "site_moments_μB": {"Mn": 3.27, "Se": -0.16}, "spin_polarisation_at_fermi_level_percent": 93, "list_of_orders": [{"order": "parallel spins", "energy_meV_per_magnetic_atom": 0}, {"order": "spins opposed in none of the Mn–Mn pairs at 3.54 Å and all at 6.28 Å", "energy_meV_per_magnetic_atom": 5.3}, {"order": "spins opposed in 1/3 of the Mn–Mn pairs at 3.54 Å and 2/3 at 6.28 Å", "energy_meV_per_magnetic_atom": 16.7}, {"order": "spins opposed in 1/3 of the Mn–Mn pairs at 3.54 Å and 1/6 at 6.28 Å", "energy_meV_per_magnetic_atom": 17.0}]}, "measured": ["Measured on MnSe2 (pyrite, Pa-3): ordered moment 5 μB (for Mn).", "Measured on MnSe2 (cubic, Pa-3): ordered moment 5 μB (for Mn, 4.2 K).", "Measured on MnSe2 (P-3m1): saturation moment per atom 1.3 μB (monolayer, film, approximate, MBE-grown on GaSe-seeded GaAs)."], "ground_state": {"method": "r²SCAN+rVV10", "program": "dft", "energy_above_hull_meV_per_atom": 6}, "notes_on_the_results": {"notes": ["By their coarse meshes of k-points, the list's energies can be several meV off.", "The crystal's relaxation began in space group P-1 with 12 atoms in the primitive cell, and ended within 0.03 Å of the higher symmetry of space group R-3m.", "The crystal lies 6 meV per atom above another structure of this formula, one built by analogy with a form of VSe₂, in space group P-3m1.", "This is the lowest state found from 20 collinear starts. The list's distances and energies, per Mn, are from rougher runs with fewer k-points, on the structure relaxed from parallel spins. With the two compared states relaxed and with the full k-points, the best other state lies 4.4 meV per Mn higher. The list leaves out further states, from +18.2 up.", "The minority spin has a gap of 0.41 eV, with the Fermi level within 0.05 eV of its lower edge."]}}